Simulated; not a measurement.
{"formula": "CaFeP2O7", "space_group": "P-1", "property": "orbital make-up of the electronic states", "method": {"name": "r²SCAN+U (U = 2.5 eV on Fe), with Löwdin's projections of the states", "program": "our DFT code", "known_error": "In our tests on eleven compounds of Cr to Ni, VASP's U, which acts on other orbitals than our DFT code's, gave the d states 1 to 9 points more of the valence edge, in one made the lowest empty state another band's, and moved the d states' centre up by up to 0.4 eV and the anion's p down by up to 0.6 in the five where those were compared, while another choice of orbitals often changes a share by 10 to 60% of itself."}, "notes": ["Our DFT code projects the states on free atoms' orbitals, made orthogonal by Löwdin's method, and our own script averages over energy, so counts and shares are approximate.", "A shell's centre is the mean energy of the middle 80% of its filled states, over all its element's atoms, and its marks are the means around their 10% and 90% points. Its count includes its share of the bonds, so a formally empty shell has one too.", "Energies are from the valence-band top, and states are counted down to −12 eV. A shell may have gaps between its marks, so its centre is a mean and needn't be a level. Weight in a distant band can pull a mark far out, and the centre too.", "The U lowers the filled states of the shell that it acts on and raises the empty ones, so these figures depend on its size.", "The shares of the highest filled and the lowest empty state are means over any states that are degenerate with them. Those within 0.3 eV can differ, since a flatter band nearby can outweigh that state.", "The rest of the states lies in shells that aren't named, such as most elements' outer s, or in no orbital, as between the atoms. Most metals' empty p shells aren't projected on, so their neighbours' counts and shares take in part of that weight.", "The empty d shell of Ca is projected on for the shares, and not for the counts.", "The d shell of Ca is wide enough to take in part of the neighbours' states, so its weight in the filled states can be too high.", "The remaining notes are on the crystal's structure and ground state.", "In our tests on oxides, the gap in r²SCAN with a U missed measured ones by 0.5 eV on average, and was about as often too wide as too narrow.", "r²SCAN+U can choose the wrong magnetic order, or give one to a crystal that really has none."], "caution": "Some of these results are doubtful; see the notes after them.", "values": {"filled_shells": {"Fe 3d": {"electrons_per_atom": 6.2, "centre_eV": -3.28, "lower_mark_eV": -6.0, "upper_mark_eV": -0.4}, "P 3p": {"electrons_per_atom": 1.1, "centre_eV": -6.99, "lower_mark_eV": -10.5, "upper_mark_eV": -4.2}, "O 2p": {"electrons_per_atom": 5.1, "centre_eV": -4.63, "lower_mark_eV": -8.1, "upper_mark_eV": -2.3}}, "shares_within_0.3_eV_of_the_valence_band_top_percent": {"Fe 3d": 93, "O 2p": 6, "the rest": 1}, "shares_within_0.3_eV_of_the_conduction_band_bottom_percent": {"Fe 3d": 94, "O 2p": 2, "P 3p": 1, "the rest": 2}, "shares_of_the_highest_filled_state_percent": {"Fe 3d": 94, "O 2p": 6, "the rest": 1}, "shares_of_the_lowest_empty_state_percent": {"Fe 3d": 95, "O 2p": 2, "P 3p": 1, "the rest": 2}}, "structure": {"cell": {"a": 6.505, "b": 6.561, "c": 6.508, "alpha": 87.37, "beta": 67.38, "gamma": 82.38}, "sites": [["Ca", "2i", 0.2363, 0.1187, 0.2945], ["Fe", "2i", 0.3962, 0.3545, 0.7244], ["P", "2i", 0.1361, 0.6252, 0.1779], ["P", "2i", 0.2705, 0.859, 0.7613], ["O", "2i", 0.1028, 0.3737, 0.6518], ["O", "2i", 0.1009, 0.7671, 0.9815], ["O", "2i", 0.1255, 0.9429, 0.637], ["O", "2i", 0.2422, 0.4137, 0.0759], ["O", "2i", 0.2919, 0.7293, 0.2503], ["O", "2i", 0.3812, 0.0227, 0.8266], ["O", "2i", 0.4527, 0.6822, 0.6406]], "relaxed_in": "r²SCAN+U (U = 2.5 eV on Fe)", "starting_structure": "a calculated one from the Materials Project"}, "ground_state": {"method": "r²SCAN+U", "program": "our DFT code", "energy_above_hull_meV_per_atom": 0, "magnetic_order": "antiferromagnetic"}, "notes_on_the_results": {"notes": ["What a shell has below the lowest energy that is counted, as in the 2s bands of N, O and F, is left out, so its count can be short. That limit may run through a band here, so the marks and centres of P 3p may depend on it.", "The remaining notes are on the crystal's structure and ground state.", "The electrons with a U may settle in several states, and this is the lowest that a search found in this cell."]}, "run_times": {"this_property": ["Our DFT code, r²SCAN+U single point with density of states, 2 runs (44 atoms, 36 k-points, 378-point k-mesh for the density of states, spin-polarised): 3.6 to 4.0 min each on 16 vCPUs (AMD EPYC).", "Of these, the runs added for the analysis of the shells (methods run: r²SCAN+U) used 57 vCPU-minutes.", "Of these, the runs added for the analysis of the band edges (methods run: r²SCAN+U) used 64 vCPU-minutes.", "A calculation may also rest on runs that weren't added for it."]}}